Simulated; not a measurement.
{"formula": "K4YPu3O12", "space_group": "I4/mmm", "property": "relaxed structure and formation energy", "method": {"name": "r²SCAN", "program": "dft", "known_error": "On compounds of Pa to Cm in our tests, with or without rVV10, it missed over 50 measured formation enthalpies by 0.07 to 0.08 eV per atom and 147 volumes by 2.2% on average."}, "notes": ["A learned potential took the relaxation's first steps, and DFT finished it. No distortion of lower symmetry was looked for, except any that an order of spins or orbitals brings, so the crystal may be unstable against one.", "The values with spin–orbit coupling rest on a further run, with no atom moved and the spins started along c. All the others leave it out. With Pa to Cm we haven't tested the coupling's effect on the formation energy against measurement, and it can differ much between functionals and between programs.", "The hull is built from a list of measured and predicted phases of these elements, in the same method. Most of those were relaxed by a learned potential and then loosely by DFT, which in a few left the potential's cell as it was.", "In our tests the cohesive energies of 22 transition metals missed by 0.4 eV per atom on average, and a compound carries its elements' errors in proportion.", "In our tests the cohesive energies of Th to Cm missed by up to 1 eV per atom.", "The density takes Pu's mass number as 244.", "A label such as Pu1 counts that element's sites, in the structure's order.", "The formation energy is relative to bcc K, hcp Y (ferromagnetic in r²SCAN, unlike the real metal; the moments lower that metal by about 40 meV per Y atom), distorted δ-Pu (not its usual form, antiferromagnetic in r²SCAN, unlike the real metal) and O₂ molecules.", "Our list of phases has no other structure of this formula, so none was compared.", "A partly filled 5f shell has several states in r²SCAN, and a calculation can end in one that is up to 0.1 eV per atom above the lowest, with another gap and another ranking of the magnetic orders. An order of the 5f electrons can distort a crystal far more here than it really does: in our tests it strained a cubic one by 3.5%.", "The moments on plutonium are the spins alone, without the orbital moment, which opposes the spin and is usually as large or larger. The real moments on plutonium, and their order, may be quite different, or they may vanish.", "Plutonium has no stable isotope, so this crystal is radioactive.", "Its two gaps alone don't show whether spin–orbit coupling has inverted the bands.", "With spin–orbit coupling a gap in r²SCAN is usually too narrow, unless the bands are inverted, so it needn't be nearer the real one than the gap without.", "r²SCAN can choose the wrong magnetic order, or give one to a crystal that really has none."], "caution": "Some of these results are doubtful; see the notes after them.", "structure": {"cell": {"a": 8.52, "c": 8.523}, "sites": [["K", "8f", 0.25, 0.25, 0.25], ["Y", "2a", 0, 0, 0], ["Pu", "2b", 0, 0, 0.5], ["Pu", "4c", 0, 0.5, 0], ["O", "4d", 0, 0.5, 0.25], ["O", "4e", 0, 0, 0.2639], ["O", "8i", 0.2661, 0, 0], ["O", "8j", 0.2655, 0.5, 0]], "relaxed_in": "r²SCAN", "before_relaxation": {"source": "a calculated one from the Alexandria database", "space_group": "Im-3m", "cell": {"a": 8.569}, "sites": [["K", "8c", 0.25, 0.25, 0.25], ["Y", "2a", 0, 0, 0], ["Pu", "6b", 0, 0.5, 0.5], ["O", "12d", 0.25, 0, 0.5], ["O", "12e", 0.2656, 0, 0]]}}, "values": {"formation_energy_eV_per_atom": -2.761, "energy_above_hull_meV_per_atom": 28, "cohesive_energy_eV_per_atom": 5.33, "band_gap_eV": 0.56, "density_g_per_cm3": 6.28, "volume_Å3_per_atom": 15.47, "magnetic_order": "ferrimagnetic", "kind_of_order_is_decided_in_this_method": false, "net_moment_μB_per_formula_unit": 5.0, "formation_energy_with_spin_orbit_eV_per_atom": -2.825, "band_gap_with_spin_orbit_eV": 0.16, "dimensions_of_bonding": 3, "is_polar": false, "nearest_neighbours_Å": {"Pu–O": 1.99, "Y–O": 2.25, "K–O": 3.01}, "neighbours": {"K": "12 O (4 at 3.01 and 8 at 3.02 Å) [KO₁₂ cuboctahedron]", "Y": "6 O (2 at 2.25 and 4 at 2.27 Å) [YO₆ octahedron]", "Pu1": "6 O (4 at 2.00 and 2 at 2.01 Å) [PuO₆ octahedron]", "Pu2": "6 O (2 at 1.99, 2 at 2.13 and 2 at 2.26 Å) [PuO₆ octahedron, uneven bonds]", "O1": "2 Pu at 2.13 Å (180° apart) and 4 K at 3.01 Å", "O2 and O3": "1 Pu at 1.99 to 2.01 Å, 1 Y at 2.25 to 2.27 Å and 4 K at 3.01 to 3.02 Å", "O4": "2 Pu at 2.00 and 2.26 Å (180° apart) and 4 K at 3.02 Å"}, "shortest_distances_of_other_pairs_Å": {"K–Y": 3.69, "K–Pu": 3.69}, "lowest_mixture_of_other_formulas": [{"formula": "K2PuO4", "space_group": "I4/mmm", "share_of_atoms": 0.7, "formation_energy_eV_per_atom": -2.475, "structure_is_from": "the Materials Project"}, {"formula": "YPuO4", "space_group": "R-3m", "share_of_atoms": 0.3, "formation_energy_eV_per_atom": -3.519, "structure_is_from": "OQMD"}], "energy_above_that_mixture_meV_per_atom": 28}, "notes_on_the_results": {"notes": ["The crystal's relaxation began in space group Im-3m with 20 atoms in the primitive cell, and didn't keep that symmetry.", "Through its 6 O, Y shares corners with 6 Pu. Through its 6 O, each Pu shares corners with 2 Y and 4 Pu (Pu–O–Pu 180°). That count leaves out K.", "The magnetic order is undecided, since the lowest states are too close to rank with confidence.", "The starting structure's symmetry leaves electrons in a partly filled degenerate level, so strains that split it were tried too, and led to this state.", "Spin–orbit coupling, which the search of orders leaves out, splits an f shell's levels by itself, so the real crystal may gain nothing by distorting.", "Whether the band gap is direct is left open, since the calculated cell is nearly 4 copies of a smaller one, whose bands it folds together. r²SCAN puts the filled 5f levels of plutonium too high and the empty ones too low, so the real gap may be much wider than r²SCAN's, as it was by 1.5 to 2 eV in our tests of three dioxides."]}, "run_times": {"relaxation_and_ground_state": ["The learned potential PET-OMat, first guess at the structure, which DFT may not use (20 atoms): 10 s on 4 vCPUs (AMD EPYC).", "r²SCAN single point, 19 runs: from 19 s (20 atoms, 4×4×4 k-mesh, light settings) to 4.0 min (20 atoms, 32 k-points, spin-polarised, light settings) on 4 vCPUs (Intel Xeon), summing to 20 min.", "r²SCAN single point, 23 runs (spin-polarised): from 6 s to 7.8 min (both of those: 40 atoms, 32 k-points, light settings) on 16 vCPUs, summing to 23 min.", "r²SCAN relaxation, 6 runs (spin-polarised): from 41 s (20 atoms, 4×4×4 k-mesh, 4 steps) to 4.2 min (40 atoms, 36 k-points, 10 steps) on 16 vCPUs, summing to 15 min.", "r²SCAN single point with band energies, 2 runs (20 atoms, 108 k-points, spin-polarised): 23 s (bands at 10 k-points) and 73 s (bands at 61 k-points) on 16 vCPUs (Intel Xeon).", "r²SCAN single point with band energies (20 atoms, 32 k-points, bands at 13 k-points, spin-polarised): 63 s on 4 vCPUs (Intel Xeon).", "r²SCAN+SOC single point with band energies, 2 runs (20 atoms, 32 k-points): 2.3 min (bands at 13 k-points) and 8.7 min (with a search for the band edges over many further k-points) on 16 vCPUs (Intel Xeon).", "Together these used 15 vCPU-hours."]}}